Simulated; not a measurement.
{"fragment": "C2H6", "formula": "C2H6", "face": "Rh(100)", "about": "Part of a network of reactions for the thermal atomic layer deposition of Rh on itself. The slab was cut from the crystal at rev-vdW-DF2's lattice (a = 3.811 Å), and is 7.6 Å thick, with its lowest 60% of atoms held. In rev-vdW-DF2 its surface energy is 14% above that of the lowest face that was tried, (111). In rev-vdW-DF2's tests of this slab with Cl, CO and an adatom, a finer k-mesh than the energies' moved an energy of adsorption by up to 0.01 eV (0.6%), a wider cell (where the site was the same) by 0.007 eV (0.4%), and more held layers by 0.02 eV (1.1%), where the percentages are of those energies' mean size.", "method": "Plane-wave PAW DFT. rev-vdW-DF2 made the structures and vibrations, from starts that learned potentials proposed, and r²SCAN+rVV10, optB88-vdW and RPBE are single points on those structures. optB88-vdW is close kin to rev-vdW-DF2, so their agreement shows little, and RPBE has no dispersion, so it binds large fragments too weakly. A star marks what is adsorbed. Each fragment is alone in its cell on a clean face, where a film that grows is crowded and rough. Energies are electronic, with no zero-point energy unless they say so. The slab is Rh80, with its lowest 48 atoms held, in a cell of 1.16 nm² by 25 Å, with a dipole correction. Its k-mesh is 2×2 shifted for structures and 3×3 for energies, which are extrapolated from a Gaussian smearing of 0.2 eV. Each energy had a search for lower electronic states. rev-vdW-DF2's also tested for a magnet, and the other methods have spin only where it found one. Free molecules and solids were relaxed in rev-vdW-DF2 too, in cells and meshes of their own, and each method has one cutoff for them and the slab. Atoms count as bonded within 1.22 times the sum of their covalent radii plus 0.1 Å, and hollows of different stacking aren't told apart. Wavenumbers are with the slab held still, so by the reduced mass the stretch of a bond to one of its atoms is too low, by up to about half where that atom is much the lighter.", "search": "The learned potential PET-MAD relaxed 40 starts, which were made by docking it at random sites. It then tried 16 changes to the lowest. Another learned potential relaxed 96 more starts. DFT relaxed 5 of the proposed structures.", "known_errors": ["Against 9 binding energies of H, O and small molecules on Ru, Rh and Ir, derived from measurements, the mean absolute error was 0.33 eV (29% of the mean size) in rev-vdW-DF2, 0.49 (43%) in r²SCAN+rVV10, 0.33 (29%) in optB88-vdW and 0.29 (25%) in RPBE. In rev-vdW-DF2, all of them were too strong. RPBE's error is mostly that of NH₃ and two alkanes, which it binds too weakly or not at all. In rev-vdW-DF2, 7 differences between them of over 0.2 eV (0.61 on average) were 25% off, and 100% had the right sign. So rev-vdW-DF2 missed our pass mark (0.2 eV and 25%, with differences under 50% off and 85% right in sign). Trends between faces are barely tested. No measured case had a halogen, a precursor or a large ligand, or was on Mo or a compound.", "A random 75 early fragments were searched again, about three times as hard and from another seed. In rev-vdW-DF2 that found a state over 0.1 eV lower (3% of a mean formation energy) in 6 of them, by at most 0.8 eV. The larger ones among them had had about 50 to 65 starts on PET-MAD, where later ones have 112."], "adsorption_energy_eV": {"reaction": "C2H6(g) → C2H6*", "rev-vdW-DF2": -0.31, "r²SCAN+rVV10": -0.42, "optB88-vdW": -0.36, "RPBE": 0.21, "range": "0.63 eV, 194% of their mean size (0.11 eV without RPBE)", "signs": "differ, but only by RPBE's"}, "formation_energy_eV": {"reaction": "2 CH4(g) → C2H6* + H2(g)", "rev-vdW-DF2": 0.4, "r²SCAN+rVV10": 0.38, "optB88-vdW": 0.35, "RPBE": 1.04, "range": "0.69 eV, 127% of their mean size (0.05 eV without RPBE)", "signs": "agree"}, "desorption": {"about": "Whole, by detailed balance with an ideal gas, assuming that every collision sticks with no barrier, on 15 sites a nm². It may react sooner. The adsorbate's atoms vibrate harmonically on a rigid slab, with imaginary modes and those under 50 cm⁻¹ raised to that, which understates the entropy of what is loosely bound.", "°C": [200, 300, 400], "rev-vdW-DF2_zero_point_change_on_adsorbing_eV": -0.02, "free_energy_of_adsorption_at_10_Pa_eV": {"rev-vdW-DF2": [0.65, 0.84, 1.03], "r²SCAN+rVV10": [0.53, 0.73, 0.92], "optB88-vdW": [0.59, 0.79, 0.98]}, "log10_rate_constant_per_s": {"rev-vdW-DF2": [11.1, 11.5, 11.8], "r²SCAN+rVV10": [9.9, 10.5, 11.0], "optB88-vdW": [10.5, 11.0, 11.4], "range": [1.2, 1.0, 0.8]}, "unbound_at_this_structure_or_too_weakly_bound_for_a_rate_in": ["RPBE"]}, "in_rev-vdW-DF2": {"bonded": "no bond to the slab", "bonds_to_the_slab_Å": "none, and the nearest contact is 2.26 Å", "own_bonds_Å": {"C1–H2": 1.1, "C1–H3": 1.12, "C1–H4": 1.1, "C1–C5": 1.52, "C5–H6": 1.1, "C5–H7": 1.1, "C5–H8": 1.12}, "bader_charge_e": 0.0, "bader_charges_e": {"C1": 0.03, "H2": 0.01, "H3": -0.03, "H4": 0.0, "C5": 0.03, "H6": 0.0, "H7": 0.01, "H8": -0.03}, "work_function_eV": {"clean": 5.37, "with_it": 5.02}, "largest_move_of_a_slab_atom_Å": 0.02, "wavenumbers_cm-1": "32 45 68 87 93 150 319 768 792 989 1134 1166 1332 1344 1393 1395 1428 1429 2714 2731 2960 2965 3005 3017", "poses_and_their_eV_above_it_on_the_structures_mesh": [["no bond to the slab", 0.0], ["no bond to the slab", 0.03]], "structure_Å": "C1 0.00 0.00 3.16; H2 -0.55 0.39 4.03; H3 -0.53 0.40 2.26; H4 -0.11 -1.09 3.14; C5 1.46 0.43 3.17; H6 1.57 1.53 3.15; H7 2.00 0.05 4.05; H8 2.00 0.03 2.28"}, "run_times": ["a search for a fragment's poses with the learned potential PET-MAD (88 atoms): 186 s on 16 vCPUs (AMD EPYC).", "relaxations with a learned potential, and not DFT (88 atoms): 14 s on one shared H100.", "rev-vdW-DF2 relaxation of a slab, 6 runs (80 to 88 atoms): 67 to 415 s each on 16 vCPUs (AMD EPYC, Intel Xeon).", "rev-vdW-DF2 single point on a slab, with a search for lower electronic states, 3 runs (80 to 88 atoms): 36 to 1,412 s each on 16 vCPUs (AMD EPYC, Intel Xeon).", "r²SCAN+rVV10 single point on a slab, with a search for lower electronic states, 2 runs (80 to 88 atoms): 157 to 226 s each on 16 vCPUs (AMD EPYC).", "optB88-vdW single point on a slab, with a search for lower electronic states, 2 runs (80 to 88 atoms): 129 to 259 s each on 16 vCPUs (Intel Xeon).", "RPBE single point on a slab, with a search for lower electronic states, 2 runs (80 to 88 atoms): 134 to 153 s each on 16 vCPUs (Intel Xeon).", "rev-vdW-DF2 force constants of an adsorbate by finite differences in the DFT code, 2 runs (88 atoms): 626 to 1,388 s each on 16 vCPUs (AMD EPYC, Intel Xeon)."]}